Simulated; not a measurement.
{"formula": "Tl2Tm2PaSe6", "space_group": "C2/m", "property": "magnetic ground state among collinear orders", "method": {"name": "r²SCAN+rVV10", "program": "our DFT code", "known_error": "On compounds of Ce, Yb and the actinides in our tests, it told rightly whether a magnet has a net moment or is an antiferromagnet in 29 of 41, and gave moments to 30 of 43 that have no magnetic order. Its competing phases and elements may have used any of our builds. Put on one zero, their energies agreed within 0.13 meV per atom in nine of ten, but about one magnetic run in fifty ended in another state."}, "notes": ["The moments are spins alone, and a site's is that within a sphere whose radius is about 0.4 of its atom's shortest bond.", "The values with spin–orbit coupling rest on a further run, with no atom moved and the spins started along c. All the others leave it out. That run, and the one without it on the same k-points, are VASP's in r²SCAN, since our DFT code can't add it with our PAW files that hold 4f electrons in the core. VASP's hold them there too.", "Few compounds of Pa have been made, so a missing competing phase is likelier than usual.", "Tm is calculated as trivalent, with its 4f electrons held in the core, so their moment and levels are left out. Its PAW file is pslibrary's, regenerated with an added f projector that was set by agreement with VASP.", "Tm's empty 4f level may really lie below the conduction band, and narrow the gap.", "A partly filled 5f shell has several states in r²SCAN, and a calculation can end in one that is up to 0.1 eV per atom above the lowest, with another gap and another ranking of the magnetic orders.", "The moments on protactinium are the spins alone, without the orbital moment, which opposes the spin and is usually as large or larger. The real moments on protactinium, and their order, may be quite different, or they may vanish.", "r²SCAN puts the filled 5f levels of protactinium too high and the empty ones too low, so the real gap may be much wider than r²SCAN's.", "With spin–orbit coupling a gap in r²SCAN+rVV10 is usually too narrow, so it needn't be nearer the real one than the gap without.", "The ground state's values with spin–orbit coupling are our DFT code's without it, plus the changes that VASP finds in r²SCAN, since our DFT code can't add it with our PAW files that hold 4f electrons in the core."], "caution": "Some of these results are doubtful; see the notes after them.", "values": {"magnetic_order_without_4f_moments": "ferromagnetic", "kind_of_order_is_decided_in_this_method": false, "net_moment_without_4f_moments_μB_per_formula_unit": 1.0, "magnetisation_without_4f_moments_T": 0.035, "site_moments_without_4f_moments_μB": {"Pa": 0.97}, "with_spin_orbit": {"sizes_of_spin_moments_without_4f_moments_μB": {"Pa": 0.93}, "net_spin_moment_without_4f_moments_μB_per_formula_unit": 0.95}, "without_it_on_the_same_k_points": {"sizes_of_spin_moments_without_4f_moments_μB": {"Pa": 0.98}, "net_spin_moment_without_4f_moments_μB_per_formula_unit": 1.0}, "list_of_orders": [{"order": "parallel spins", "energy_meV_per_magnetic_atom": 0}, {"order": "spins opposed in none of the Pa–Pa pairs at 7.08 Å, none at 7.10 Å and all at 8.07 Å", "energy_meV_per_magnetic_atom": 0.0}, {"order": "spins opposed in all of the Pa–Pa pairs at 7.08 Å, half at 7.10 Å and none at 8.07 Å", "energy_meV_per_magnetic_atom": 2.1}, {"order": "spins opposed in all of the Pa–Pa pairs at 7.08 Å, half at 7.10 Å and all at 8.07 Å", "energy_meV_per_magnetic_atom": 2.1}]}, "structure": {"cell": {"a": 7.079, "b": 12.301, "c": 8.07, "beta": 107.03}, "sites": [["Tl", "4g", 0, 0.1657, 0], ["Tm", "4h", 0, 0.3329, 0.5], ["Pa", "2c", 0, 0, 0.5], ["Se", "4i", 0.2699, 0, 0.2962], ["Se", "8j", 0.2359, 0.1684, 0.7034]], "relaxed_in": "r²SCAN+rVV10", "starting_structure": "a calculated one from the Alexandria database"}, "ground_state": {"method": "r²SCAN+rVV10", "program": "our DFT code", "energy_above_hull_meV_per_atom": 24}, "notes_on_the_results": {"notes": ["By their coarse meshes of k-points, the list's energies can be several meV off.", "The magnetic order is undecided, since the lowest states are too close to rank with confidence. One of them has opposed spins and no net moment, and the values are for another.", "This is the lowest state found from seven collinear starts. The list's distances and energies, per Pa, are from rougher runs with fewer k-points, on the structure relaxed from parallel spins. With the full k-points, and relaxed only where that promised a gain, the best other state lies within 0.1 meV per Pa of it. In the rougher runs, an opposed order at +2.4 meV per Pa has a gap in r²SCAN+rVV10 that is 0.07 eV wider than parallel spins'. The list leaves out further states, from +2.4 up.", "The ground state's band edges weren't searched for again with spin–orbit coupling, so its gap with that may be too wide."]}}